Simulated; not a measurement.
{"formula": "Au8AlSn2", "space_group": "C2/m", "property": "Mössbauer parameters", "of": {"nucleus": "197Au"}, "method": {"name": "r²SCAN", "program": "dft", "known_error": "Those of linear gold(I) were 11 to 38% too small, and those of square-planar gold(III) up to 1.9 mm/s off, most of all where the measured one is near zero."}, "notes": ["Spin–orbit coupling is left out, which can move the gradients at and beside Au and Sn. In our tests it moved some heavy elements' by next to nothing, and Bi's in Bi₂Se₃ by over half.", "The line was fitted to shifts from −1.47 to +2.45 mm/s, so one outside that range may be further off."], "structure": {"cell": {"a": 14.149, "b": 4.23, "c": 7.366, "beta": 100.13}, "sites": [["Au", "4i", 0.1249, 0, 0.7839], ["Au", "4i", 0.1515, 0, 0.2882], ["Au", "4i", 0.3156, 0, 0.9551], ["Au", "4i", 0.4899, 0, 0.7824], ["Al", "2a", 0, 0, 0], ["Sn", "4i", 0.3461, 0, 0.4503]], "relaxed_in": "r²SCAN", "starting_structure": "a calculated one from the Alexandria database"}, "values": {"sites": {"Au1": {"isomer_shift_mm_per_s": null, "quadrupole_splitting_mm_per_s": 1.69, "Vzz_1e21_V_per_m2": 15.8, "asymmetry": 0.25, "Vzz_axis": "at 24° to its shortest bond (to Al)"}, "Au2": {"isomer_shift_mm_per_s": null, "quadrupole_splitting_mm_per_s": 1.19, "Vzz_1e21_V_per_m2": 11.2, "asymmetry": 0.05, "Vzz_axis": "at 78° to its shortest bond (to Al)"}, "Au3": {"isomer_shift_mm_per_s": null, "quadrupole_splitting_mm_per_s": 0.7, "Vzz_1e21_V_per_m2": 6.23, "asymmetry": 0.59, "Vzz_axis": "along c"}, "Au4": {"isomer_shift_mm_per_s": null, "quadrupole_splitting_mm_per_s": 1.52, "Vzz_1e21_V_per_m2": 14.2, "asymmetry": 0.19, "Vzz_axis": "along c"}}}, "ground_state": {"method": "r²SCAN", "program": "dft", "energy_above_hull_meV_per_atom": 63, "magnetic_order": "none"}, "notes_on_the_results": {"notes": ["The parameters are for atoms at rest. Velocities are for the γ ray of 77.3 keV. The splitting has the sign of eQVzz, for the ground level's tabulated quadrupole moment Q of +547 mb (Stone, IAEA, INDC(NDS)-0833, 2021). A site's number counts its element's sites in the structure's order.", "At Au1 the isomer shift comes out as +2.68 mm/s.", "At Au2 the isomer shift comes out as +2.46 mm/s.", "At Au3 the isomer shift comes out as −0.38 mm/s.", "At Au4 the isomer shift comes out as +1.49 mm/s.", "By Löwdin's projections in the DFT code, Au1's d orbitals hold 9.68 electrons, and dxy + dx²−y² − (dxz + dyz)/2 − dz² is +0.04, with z along the axis of Vzz; Au2's d orbitals hold 9.67 electrons, and dxy + dx²−y² − (dxz + dyz)/2 − dz² is −0.05, with z along the axis of Vzz; Au4's d orbitals hold 9.68 electrons, and dxy + dx²−y² − (dxz + dyz)/2 − dz² is −0.01, with z along the axis of Vzz. These counts move charge from anions to cations, so they compare only between sites with like neighbours, and to about 0.03 electron. A positive imbalance makes Vzz more positive, but uneven p orbitals, which aren't counted, often outweigh it.", "The isomer shift is against a source in Pt, from the density at the nucleus by a straight line that is fitted to the measured shifts of 12 sites. It misses those by nearly a fifth of their range, so the shift isn't given as a value."]}, "run_times": {"this_property": ["r²SCAN single point with electric field gradients (11 atoms, 972 k-points): 81 s on 16 vCPUs (Intel Xeon).", "r²SCAN single point with electric field gradients on a coarser k-mesh as a check (11 atoms, 432 k-points): 26 s on 4 vCPUs (AMD EPYC).", "r²SCAN single point (11 atoms, 432 k-points): 30 s on 16 vCPUs (Intel Xeon).", "Together these used 31 vCPU-minutes."]}}